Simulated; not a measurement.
{"formula": "HfRhPdGa", "space_group": "F-43m", "property": "Bader charges", "method": {"name": "r²SCAN, with Bader's analysis of the density", "program": "our DFT code", "known_error": "In our tests on over 100 crystals, our DFT code's and VASP's mean charges of an element differed by 0.01 e in the median, and by about 0.3 e at most, in perchlorates, where our DFT code's match a calculation with all the electrons."}, "notes": ["A Bader charge is not an oxidation state: in a salt it's usually smaller, and in an alloy it also counts how the atoms share the space.", "Our own script averages the atoms' charges, and gives any maximum of the density on a bond between two like atoms of a non-metal or metalloid to those atoms.", "Electrons between the atoms, as in an electride, count as an atom's unless the density has a maximum there.", "The values leave out spin–orbit coupling."], "values": {"mean_charges_e": {"Hf": 1.77, "Rh": -1.13, "Pd": -0.88, "Ga": 0.25}, "mean_basin_volumes_Å3": {"Hf": 12.5, "Rh": 19.1, "Pd": 18.0, "Ga": 13.6}}, "structure": {"cell": {"a": 6.321}, "sites": [["Hf", "4a", 0, 0, 0], ["Rh", "4c", 0.25, 0.25, 0.25], ["Pd", "4d", 0.75, 0.75, 0.75], ["Ga", "4b", 0.5, 0.5, 0.5]], "relaxed_in": "r²SCAN", "starting_structure": "a calculated one from the Alexandria database"}, "ground_state": {"method": "r²SCAN", "program": "our DFT code", "energy_above_hull_meV_per_atom": 74, "magnetic_order": "none"}, "run_times": {"this_property": ["Our DFT code, r²SCAN single point with Bader charges (4 atoms, 15×15×15 k-mesh): 30 s on 4 vCPUs (Intel Xeon)."]}}